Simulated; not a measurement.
{"formula": "Bi2WO6", "space_group": "P4_2/mnm", "property": "band gap", "method": {"name": "HSE06, without phonons or spin–orbit coupling, but for the values that name the coupling", "program": "dft", "known_error": "In our tests on 25 oxides of early transition metals to which it gave 2 to 4 eV, HSE06 missed the measured gap, mostly an edge of absorption, by 0.4 eV on average, and was usually too wide."}, "notes": ["The change that spin–orbit coupling makes to the gap is from HSE06 made self-consistent with it."], "caution": "The crystal's structure or ground state is in some doubt; see the notes after the results.", "structure": {"cell": {"a": 5.035, "c": 10.352}, "sites": [["Bi", "4e", 0, 0, 0.3363], ["W", "2a", 0, 0, 0], ["O", "4f", 0.2751, 0.2751, 0], ["O", "8j", 0.3189, 0.3189, 0.363]], "relaxed_in": "r²SCAN", "starting_structure": "a calculated one from the Alexandria database"}, "values": {"band_gap_eV": 2.39, "gap_type": "indirect", "valence_top_at": "Γ", "conduction_bottom_at": "M", "least_direct_gap_eV": 2.73, "least_direct_gap_at": "Γ", "band_gap_with_spin_orbit_eV": 2.02, "least_direct_gap_with_spin_orbit_eV": 2.34}, "ground_state": {"method": "r²SCAN", "program": "dft", "energy_above_hull_meV_per_atom": 128, "band_gap_eV": 1.77, "band_gap_with_spin_orbit_eV": 1.45, "magnetic_order": "none"}, "notes_on_the_results": {"notes": ["The remaining notes are on the crystal's structure and ground state.", "The crystal lies 128 meV per atom above another structure of this formula, a measured one (COD 2108252) in space group Pca2_1."]}, "run_times": {"this_property": ["HSE06 single point with band energies (18 atoms, 75 k-points, bands at 7 k-points): 29 s on 16 vCPUs (AMD EPYC).", "HSE06 single point (18 atoms, 16 k-points): 8 s on 16 vCPUs (AMD EPYC).", "HSE06+SOC single point (18 atoms, 16 k-points): 41 s on 16 vCPUs (AMD EPYC).", "Together these used 21 vCPU-minutes."]}}